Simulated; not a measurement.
{"formula": "Rb5TlF6", "space_group": "C2/m", "property": "effective masses", "method": {"name": "r²SCAN without spin–orbit coupling or phonons, as the bare bands' conductivity masses, averaged over each edge's carriers at 300 K", "program": "The DFT code and BoltzTraP2 26.3.1"}, "notes": ["A carrier's mass is the harmonic mean over directions.", "The distance to the next band is the least at one k-point, among the states within 0.1 eV of the edge.", "Spin–orbit coupling on its heavy atoms can change the masses markedly.", "Coordinates of k are in the reciprocal axes of the conventional cell.", "The remaining notes are on the crystal's structure and ground state.", "Without spin–orbit coupling, the gap in r²SCAN of a halide of Tl or Pb is typically about 10% too narrow.", "With spin–orbit coupling a gap in r²SCAN is usually too narrow, so it needn't be nearer the real one than the gap without."], "caution": "Some of these results are doubtful; see the notes after them.", "structure": {"cell": {"a": 6.886, "b": 11.927, "c": 6.884, "beta": 109.47}, "sites": [["Rb", "2a", 0, 0, 0], ["Rb", "4g", 0, 0.3342, 0], ["Rb", "4h", 0, 0.1669, 0.5], ["Tl", "2d", 0, 0.5, 0.5], ["F", "4i", 0.2516, 0, 0.7487], ["F", "8j", 0.249, 0.3343, 0.7498]], "relaxed_in": "r²SCAN", "starting_structure": "a calculated one from the Alexandria database"}, "values": {"electron_mass_mₑ": 1.3, "electron_masses_by_direction_mₑ": {"at 19° from the normal to the ab plane": 1.1, "at 19° from a": 1.4, "along b": 1.6}, "electron_density_of_states_mass_mₑ": 1.5, "effective_density_of_conduction_states_at_300_K_per_cm3": 4.6e+19, "conduction_bottom_at": "zone-boundary point k = (0, 0, 0.5)", "distance_to_the_next_conduction_band_eV": 0.39, "hole_mass_mₑ": 8.7, "hole_masses_by_direction_mₑ": {"at 4° from [10−1]": 4.2, "along b": 18, "at 4° from [101]": 18}, "hole_density_of_states_mass_mₑ": 12, "effective_density_of_valence_states_at_300_K_per_cm3": 1.1e+21, "valence_top_at": "near k = (0.37, 1, −0.17)", "distance_to_the_next_valence_band_eV": 1.19}, "ground_state": {"method": "r²SCAN", "program": "dft", "energy_above_hull_meV_per_atom": 8, "magnetic_order": "none"}, "notes_on_the_results": {"on_the_method": {"known_error": "We have no test on bands as narrow as its holes', whose masses depend strongly on the functional, and whose real carriers often hop as small polarons."}}, "run_times": {"this_property": ["r²SCAN single point with band energies, 5 runs (12 atoms, 36 k-points): from 6 s (bands at 68 k-points) to 15 s (bands at 320 k-points) on 16 vCPUs, summing to 55 s.", "r²SCAN single point with band energies (12 atoms, 36 k-points, bands at 1 k-point): 8 s on 4 vCPUs (AMD EPYC).", "BoltzTraP2, band interpolation and Boltzmann transport (12 atoms, 3 bands, 425 irreducible k-points): 6 s on 4 vCPUs (Intel Xeon).", "Together these used 16 vCPU-minutes."]}}